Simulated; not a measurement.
{"formula": "RaPuF6", "space_group": "R-3m", "property": "effective masses", "method": {"name": "r²SCAN without spin–orbit coupling or phonons, as the bare bands' conductivity masses, averaged over each edge's carriers at 300 K", "program": "The DFT code and BoltzTraP2 26.3.1"}, "notes": ["A carrier's mass is the harmonic mean over directions.", "The distance to the next band is the least at one k-point, among the states within 0.1 eV of the edge.", "A density-of-states mass is that of one band with both spins which would hold as many carriers.", "The moments are held in their order, which a real crystal may have lost at 300 K. Another order, even of nearly the same energy, can halve or double a heavy mass.", "Values are capped at 50 mₑ. A heavier mass is only rough, and the interpolation's noise can make it far too light.", "In reality an actinide's 5f bands are much changed by spin–orbit coupling and by correlation, which are left out, so the figures for any edge that is made of them are only a rough guide.", "Coordinates of k are in the reciprocal axes of the conventional cell.", "The remaining notes are on the crystal's structure and ground state.", "Nearly all the compounds of Ra from which the hull is built are copies of like elements' compounds, so a missing competing phase is likelier than usual.", "A partly filled 5f shell has several states in r²SCAN, and a calculation can end in one that is up to 0.1 eV per atom above the lowest, with another gap and another ranking of the magnetic orders.", "r²SCAN puts the filled 5f levels of plutonium too high and the empty ones too low, so the real gap may be much wider than r²SCAN's, as it was by 1.5 to 2 eV in our tests of three dioxides.", "r²SCAN can choose the wrong magnetic order, or give one to a crystal that really has none."], "caution": "Some of these results are doubtful; see the notes after them.", "values": {"electron_mass_mₑ": "over 50", "electron_masses_by_direction_mₑ": {"in the ab plane": "over 50", "along c": "over 50"}, "electron_density_of_states_mass_mₑ": 19, "effective_density_of_conduction_states_at_300_K_per_cm3": 2.1e+21, "conduction_bottom_at": "zone-boundary point k = (0.5, 0, 0.5)", "distance_to_the_next_conduction_band_of_its_spin_eV": 0.55, "distance_to_the_conduction_bottom_of_the_other_spin_eV": 0.96, "hole_mass_mₑ": 41, "hole_masses_by_direction_mₑ": {"in the ab plane": 42, "along c": 39}, "hole_density_of_states_mass_mₑ": 15, "effective_density_of_valence_states_at_300_K_per_cm3": 1.4e+21, "valence_top_at": "zone-boundary point k = (0, 0.5, 1)", "distance_to_the_next_valence_band_of_its_spin_eV": 0.24, "distance_to_the_valence_top_of_the_other_spin_eV": 2.58}, "structure": {"cell": {"a": 6.723, "c": 17.355}, "sites": [["Ra", "3a", 0, 0, 0], ["Pu", "3b", 0, 0, 0.5], ["F", "18h", 0.148, 0.852, 0.5752]], "relaxed_in": "r²SCAN", "starting_structure": "a guess, made by putting other elements into another crystal's structure, with its cell estimated from like compounds, by learned potentials and a fit to DFT's volumes"}, "ground_state": {"method": "r²SCAN", "program": "dft", "energy_above_hull_meV_per_atom": 54, "magnetic_order": "ferromagnetic", "kind_of_order_is_decided_in_this_method": false}, "notes_on_the_results": {"notes": ["Electrons, whose edge lies at the zone-boundary point k = (0.5, 0, 0.5): 91 mₑ in the ab plane and 79 along c, with a harmonic mean of 87. Their density-of-states mass, that of one band with both spins which would hold as many carriers as all their valleys do, is 18.9 mₑ. At the edge's own wavevector, the next band of its spin lies 0.56 eV higher. Among the states within 0.1 eV of the edge, that vertical distance falls to about 0.55 eV. The other spin's edge lies about 0.96 eV higher.", "HSE06 puts the valence top at zone-boundary point k = (0.5, 0, 0.5), so the holes' masses may differ from these.", "The gap of these bands, 1.46 eV, is well under HSE06's, 3.97, so their edges may be other states than the real ones, or have other shapes.", "The remaining notes are on the crystal's structure and ground state.", "The ground state's moments on plutonium are the spins alone, without the orbital moments that spin–orbit coupling brings. The real moments on plutonium, and their order, may be quite different, or they may vanish.", "The magnetic order is undecided, since the lowest states are too close to rank with confidence."], "on_the_method": {"known_error": "We have no test on magnets or on bands as narrow as its electrons' and holes', whose masses depend strongly on the functional, and whose real carriers often hop as small polarons."}}, "run_times": {"this_property": ["r²SCAN single point with band energies, 4 runs (8 atoms, 6×6×6 k-mesh, spin-polarised): from 32 s (bands at 32 k-points) to 63 s (bands at 320 k-points) on 16 vCPUs (Intel Xeon), summing to 3.3 min.", "BoltzTraP2, band interpolation and Boltzmann transport (8 atoms, 4 bands, 32 irreducible k-points): 5 s on 4 vCPUs (Intel Xeon).", "Together these used 53 vCPU-minutes."]}}